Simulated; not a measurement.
{"formula": "CuInSe2", "space_group": "I-42d", "property": "the elastic constants, and the bulk, shear and Young's moduli", "method": {"name": "small strains, starting from the crystal as relaxed in PBE+D3", "program": "our DFT code", "run_in": "PBE+D3", "as_run": ["Our DFT code strained the relaxed crystal, in PBE+D3."], "in_general": "The cell is strained slightly along each independent direction, its atoms are relaxed, and the elastic constants are read from the stresses, in the ground state's own method and magnetic order. The moduli are Hill's means for a dense polycrystal at 0 K. They say how a perfect crystal gives at first, and nothing of when it yields or breaks. Our DFT code, VASP or ABINIT gives the forces and stresses, and our own scripts fit the constants to them. Outside our DFT code they also relax the atoms, and they correct VASP's stress for its cutoff."}, "notes": ["Our DFT code strained the relaxed crystal, in PBE+D3."], "structure": {"cell": {"a": 5.788, "c": 11.652}, "sites": [["Cu", "4a", 0, 0, 0], ["In", "4b", 0, 0, 0.5], ["Se", "8d", 0.2172, 0.25, 0.125]], "relaxed_in": "PBE+D3", "starting_structure": "a measured one from the Crystallography Open Database"}, "values": {"bulk_modulus_in_GPa": 60, "shear_modulus_in_GPa": 21, "Young's_modulus_in_GPa": 57}, "notes_on_the_results": {"notes": ["Elastic constants in GPa (atoms relaxed under strains of about 2%, x along a and y in the plane of a and b): C₁₁ = 76.5, C₁₂ = 52.2, C₁₃ = 52.3, C₃₃ = 77.3, C₄₄ = 30.7, C₆₆ = 30.4.", "A polycrystal, by Hill's mean: bulk modulus 60.5 GPa, shear modulus 21.2 GPa, Young's modulus 57.0 GPa, Poisson's ratio 0.34."]}, "run_times": {"this_calculation": ["Our DFT code, PBE+D3 relaxation in a fixed cell for the elastic constants, 4 runs (8 atoms, 12×12×12 k-mesh, 6 steps): 2.5 to 8.0 min each on 16 vCPUs (Intel Xeon), summing to 21 min."]}}